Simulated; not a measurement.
{"formula": "FeSb4O12", "space_group": "P1", "property": "effective masses", "method": {"name": "r²SCAN+U without spin–orbit coupling or phonons, as the bare bands' conductivity masses, averaged over each edge's carriers at 300 K", "program": "The DFT code and BoltzTraP2 26.3.1"}, "notes": ["A carrier's mass is the harmonic mean over directions.", "The distance to the next band is the least at one k-point, among the states within 0.1 eV of the edge.", "The moments are held in their order, which a real crystal may have lost at 300 K. Another order, even of nearly the same energy, can halve or double a heavy mass.", "Values are capped at 50 mₑ. A heavier mass is only rough, and the interpolation's noise can make it far too light.", "The calculated cell is nearly 4 copies of a smaller one. That folds the bands, so the next band can be the same one, brought from another wavevector.", "These masses can depend strongly on the U, and with the same U two codes differed by a quarter in one of our tests. Real carriers in such a crystal may hop as small polarons, which are left out.", "The remaining notes are on the crystal's structure and ground state.", "In our tests on oxides, the gap in r²SCAN with a U missed measured ones by 0.5 eV on average, and was about as often too wide as too narrow.", "r²SCAN+U can choose the wrong magnetic order, or give one to a crystal that really has none."], "caution": "Some of these results are doubtful; see the notes after them.", "structure": {"cell": {"a": 5.125, "b": 5.425, "c": 7.436, "alpha": 85.14, "beta": 89.83, "gamma": 88.48}, "sites": [["Fe", "1a", 0.0037, 0.004, 0.0031], ["Sb", "1a", 0.0041, 0.5937, 0.7847], ["Sb", "1a", 0.4927, 0.1238, 0.2956], ["Sb", "1a", 0.5003, 0.1108, 0.7778], ["Sb", "1a", 0.971, 0.5799, 0.3016], ["O", "1a", 0.1048, 0.6335, 0.0491], ["O", "1a", 0.1777, 0.9247, 0.7584], ["O", "1a", 0.1577, 0.2688, 0.3536], ["O", "1a", 0.3061, 0.782, 0.357], ["O", "1a", 0.3251, 0.4282, 0.7287], ["O", "1a", 0.3586, 0.111, 0.041], ["O", "1a", 0.627, 0.0991, 0.5374], ["O", "1a", 0.6531, 0.4361, 0.2262], ["O", "1a", 0.7174, 0.8194, 0.8676], ["O", "1a", 0.806, 0.9233, 0.2258], ["O", "1a", 0.8168, 0.2863, 0.8692], ["O", "1a", 0.8632, 0.6153, 0.5452]], "relaxed_in": "r²SCAN+U (U = 2.5 eV on Fe)", "starting_structure": "a calculated one from the Alexandria database"}, "values": {"electron_mass_mₑ": 32, "electron_masses_by_direction_mₑ": {"at 2° from b": 12, "at 9° from [101]": "over 50", "at 27° from [10−1]": "over 50"}, "electron_density_of_states_mass_mₑ": 15, "effective_density_of_conduction_states_at_300_K_per_cm3": 1.4e+21, "distance_to_the_next_conduction_band_of_its_spin_eV": 1.41, "hole_mass_mₑ": 11, "hole_masses_by_direction_mₑ": {"at 22° from the normal to the ac plane": 5.8, "at 15° from [111]": 14, "at 9° from [10−1]": 27}, "hole_density_of_states_mass_mₑ": 8.8, "effective_density_of_valence_states_at_300_K_per_cm3": 6.5e+20, "distance_to_the_next_valence_band_of_its_spin_eV": 0.02}, "ground_state": {"method": "r²SCAN+U", "program": "dft", "energy_above_hull_meV_per_atom": 114, "magnetic_order": "antiferromagnetic"}, "notes_on_the_results": {"notes": ["Electrons: 12.3 mₑ at 2° from b, 120 at 9° from [101] and 220 at 27° from [10−1], with a harmonic mean of 31.9. Their density-of-states mass, with all bands and valleys, is 14.9 mₑ. At the edge's own wavevector, the next band of its spin lies 2.17 eV higher. Among the states within 0.1 eV of the edge, that vertical distance falls to about 1.41 eV.", "The gap of these bands, 0.73 eV, is well under HSE06's, 2.14, but HSE06 can overstate the gaps of such compounds, so either may be the nearer."], "on_the_method": {"known_error": "We have no test on magnets or on bands as narrow as its electrons' and holes', whose masses depend strongly on the functional and the U, and whose real carriers often hop as small polarons."}}, "run_times": {"this_property": ["r²SCAN+U single point with band energies, 5 runs (34 atoms, 96 k-points, spin-polarised): from 65 s (bands at 1 k-point) to 5.2 min (bands at 320 k-points) on 16 vCPUs (AMD EPYC), summing to 17 min.", "BoltzTraP2, band interpolation and Boltzmann transport (34 atoms, 16 bands, 306 irreducible k-points): 8 s on 4 vCPUs (Intel Xeon).", "Together these used 4.5 vCPU-hours."]}}